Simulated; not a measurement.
{"formula": "C11H9N3O4", "space_group": "P2_1/m", "property": "Bader charges", "method": {"name": "r²SCAN+rVV10, with Bader's analysis of the density", "program": "our DFT code", "known_error": "In our tests on over 100 crystals, our DFT code's and VASP's mean charges of an element differed by 0.01 e in the median, and by about 0.3 e at most, in perchlorates, where our DFT code's match a calculation with all the electrons."}, "notes": ["Sites are numbered by element in the order of the structure's list, and are given only where an element's atoms differ by 0.05 e or more.", "A Bader charge is not an oxidation state: in a salt it's usually smaller, and in an alloy it also counts how the atoms share the space.", "Our own script averages the atoms' charges, and gives any maximum of the density on a bond between two like atoms of a non-metal or metalloid to those atoms.", "The remaining notes are on the crystal's structure and ground state.", "The gap in r²SCAN+rVV10 is typically 20 to 30% too narrow, by our tests."], "structure": {"cell": {"a": 9.16, "b": 6.498, "c": 9.49, "beta": 117.5}, "sites": [["C", "2e", 0.0355, 0.25, 0.1592], ["C", "2e", 0.0838, 0.25, 0.028], ["C", "2e", 0.1101, 0.25, 0.4222], ["C", "2e", 0.4225, 0.25, 0.8333], ["C", "2e", 0.8704, 0.25, 0.1258], ["C", "2e", 0.8995, 0.25, 0.5233], ["C", "2e", 0.9447, 0.25, 0.3889], ["C", "4f", 0.4412, 0.5691, 0.2917], ["C", "4f", 0.4689, 0.0651, 0.7916], ["H", "2e", 0.2054, 0.25, 0.5442], ["H", "2e", 0.3488, 0.25, 0.8958], ["H", "2e", 0.6713, 0.25, 0.6063], ["H", "2e", 0.7742, 0.25, 0.004], ["H", "2e", 0.9879, 0.25, 0.7926], ["H", "4f", 0.3965, 0.067, 0.3251], ["H", "4f", 0.4315, 0.5809, 0.8189], ["O", "2e", 0.0206, 0.25, 0.6612], ["O", "2e", 0.2273, 0.25, 0.054], ["O", "2e", 0.7501, 0.25, 0.4886], ["O", "2e", 0.9555, 0.25, 0.8871], ["N", "2e", 0.1562, 0.25, 0.3084], ["N", "2e", 0.6, 0.25, 0.6686], ["N", "2e", 0.8247, 0.25, 0.2397]], "relaxed_in": "r²SCAN+rVV10", "starting_structure": "a measured one from the Crystallography Open Database"}, "values": {"mean_charges_e": {"C": 0.62, "H": 0.24, "O": -1.25, "N": -1.3}, "charges_of_unlike_sites_e": {"C1": 0.56, "C2": 1.72, "C3": 0.59, "C4": -0.04, "C5": 0.6, "C6": 1.76, "C7": 0.57, "C8": 0.48, "C9": 0.02, "H1": 0.11, "H2": 0.15, "H3": 0.57, "H4": 0.1, "H5": 0.66, "H6": 0.15, "H7": 0.13, "N1": -1.27, "N2": -1.39, "N3": -1.26}, "mean_basin_volumes_Å3": {"C": 8.8, "H": 4.6, "O": 16.9, "N": 14.9}}, "ground_state": {"method": "r²SCAN+rVV10", "program": "our DFT code", "energy_above_hull_meV_per_atom": 232, "magnetic_order": "none"}, "notes_on_the_results": {"notes": ["The remaining notes are on the crystal's structure and ground state.", "Its volume ends 6% smaller than in the measured structure from which it began. The calculation leaves out thermal and zero-point expansion."]}, "run_times": {"this_property": ["Our DFT code, r²SCAN+rVV10 single point with Bader charges (54 atoms, 80 k-points): 26 s on 16 vCPUs (AMD EPYC)."]}}